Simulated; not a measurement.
{"material": "rutile TiO₂ with 1 Ce for Ti in 16 formula units, stress-free", "wanted": "its energy against competing phases", "series": ["rutile TiO₂ with 1 M for Ti in 16 formula units, stress-free: M changes", "rutile TiO₂ with n times 1 Ce for Ti, in the lowest arrangement found, stress-free: the share changes", "rutile TiO₂ with n times 1 Ce for Ti, with its cations in a quasi-random order, stress-free: the share changes"], "method": "Plane-wave PAW DFT in VASP 6.6.1 (a patched build, r10), at 0 K and without spin, in a neutral periodic cell, Ti₁₅CeO₃₂. It has a cutoff of 600 eV, mostly the GW potentials, a correction for Pulay stress, and 8 k-points, moved a quarter of a step off Γ. The learned potential PET-MAD searched for distortions from 34 shaken starts, and PBEsol relaxed its lowest minimum. Each functional relaxed the atoms and the lattice itself, and went on downhill wherever a vibration at Γ was unstable, alone or with a strain, whose stiffness was taken from the learned potential. So only distortions with this cell's period were tried. Each other phase has its own search and relaxations, in a cell and on a k-mesh of its own. The α-PbO₂-type and brookite cells had no test of their vibrations in DFT. HSE06's energies are for the r²SCAN+rVV10 structures, as PBEsol's on a fine k-mesh plus the hybrid's change from it on a coarse one.", "definitions": "A formula unit is that of the undoped host, TiO₂, with its share of any added or missing atoms. Energies have no zero-point or thermal part, and no surfaces. A cell's framework is the bonds of the cations on Ti's sites, up to 1.3 times each one's mean length. The cell counts as its phase while it keeps most of the ideal framework's bonds, gains few others, and keeps roughly its shape, so it may be tilted, distorted, or rebuilt around a dopant. Coordinations are Hoppe's effective ones.", "known_errors": ["Against measurements, where the first method is judged by marks that were set beforehand.", "The enthalpy from undoped rutile to anatase, brookite and α-PbO₂-type TiO₂, in r²SCAN+rVV10, PBEsol, the LDA and HSE06: 3 changes are off by 169%, 287%, 240% and 305% of their mean size (mark 50%); the sign is right in 0, 0, 0 and 0 of 3 (mark 100%). That misses.", "Every method here puts undoped anatase, brookite and α-PbO₂-type TiO₂ below rutile, though all three are measured to lie above it.", "In four cases, finer k-meshes moved these energies by up to 1.5 meV per formula unit (6% of that difference), and HSE06's by up to 4 meV (1% of that one).", "A doped cell is one arrangement, and not an average over them. So the arrangement, and the cell's shape, can decide the sign of a change, and of a trend with the share.", "The learned potential slightly favours polar forms. Of the first 135 cells that were searched again from another seed, two ended lower, by 1 and 4 meV per formula unit. "], "the anatase phase's energy over the rutile one's, in meV per formula unit": {"r²SCAN+rVV10": 10.8, "PBEsol": -51.7, "LDA": -21.1, "HSE06": -83.8, "methods_agree_on_the_sign": "no"}, "the α-PbO₂-type phase's energy over the rutile one's, in meV per formula unit": {"r²SCAN+rVV10": -50.2, "PBEsol": -42.0, "LDA": -50.8, "HSE06": -31.2, "methods_agree_on_the_sign": "yes"}, "the brookite phase's energy over the rutile one's, in meV per formula unit": {"r²SCAN+rVV10": -27.2, "PBEsol": -51.6, "LDA": -43.3, "HSE06": -54.3, "methods_agree_on_the_sign": "yes"}, "changes": {"from": "rutile TiO₂, stress-free", "the anatase phase's energy over the rutile one's, in meV per formula unit": {"r²SCAN+rVV10": 15.1, "PBEsol": 11.1, "LDA": 13.5, "HSE06": 7.5, "methods_agree_on_the_sign": "yes"}, "the α-PbO₂-type phase's energy over the rutile one's, in meV per formula unit": {"r²SCAN+rVV10": -23.6, "PBEsol": -19.6, "LDA": -22.3, "HSE06": -25.0, "methods_agree_on_the_sign": "yes"}, "the brookite phase's energy over the rutile one's, in meV per formula unit": {"r²SCAN+rVV10": -11.5, "PBEsol": -10.3, "LDA": -11.9, "HSE06": -13.5, "methods_agree_on_the_sign": "yes"}}, "each_phase_in_r²SCAN+rVV10": {"rutile": {"space_group": "Cm", "a_b_c_A": [4.614, 4.613, 2.999], "volume_per_formula_unit_A3": 31.91, "mean_bond_A_and_coordination": {"Ti": [1.956, 5.9], "Ce": [2.189, 6.0]}, "framework's_bonds": {"ideal": 96, "lost": 0, "new": 0}, "largest_shift_from_an_ideal_site_A": 0.33, "HSE06_gap_eV": 3.5}, "anatase": {"space_group": "C2", "a_b_c_A": [3.803, 3.803, 9.711], "volume_per_formula_unit_A3": 35.11, "mean_bond_A_and_coordination": {"Ti": [1.948, 5.9], "Ce": [2.164, 5.9]}, "framework's_bonds": {"ideal": 96, "lost": 0, "new": 0}, "largest_shift_from_an_ideal_site_A": 0.24, "HSE06_gap_eV": 3.64}, "α-PbO₂-type": {"space_group": "C2", "a_b_c_A": [4.6, 5.518, 4.924], "volume_per_formula_unit_A3": 31.24, "mean_bond_A_and_coordination": {"Ti": [1.941, 5.5], "Ce": [2.199, 5.8]}, "framework's_bonds": {"ideal": 96, "lost": 0, "new": 0}, "largest_shift_from_an_ideal_site_A": 0.35, "HSE06_gap_eV": 3.95}, "brookite": {"space_group": "P1", "a_b_c_A": [9.258, 5.478, 5.178], "volume_per_formula_unit_A3": 32.83, "mean_bond_A_and_coordination": {"Ti": [1.945, 5.7], "Ce": [2.192, 5.8]}, "framework's_bonds": {"ideal": 96, "lost": 0, "new": 0}, "largest_shift_from_an_ideal_site_A": 0.42, "HSE06_gap_eV": 3.86}}, "run_times": ["a search with the learned potential PET-MAD, 4 runs (48 atoms): 100 to 282 s each on 16 vCPUs (AMD EPYC, Intel Xeon).", "PBEsol relaxation in VASP, 11 runs (48 atoms): 237 to 1,278 s each on 32 vCPUs (AMD EPYC, Intel Xeon).", "PBEsol forces on displaced atoms in VASP, 20 runs (48 atoms): 1,468 to 4,470 s each on 32 vCPUs (AMD EPYC, Intel Xeon).", "r²SCAN+rVV10 relaxation in VASP, 14 runs (48 atoms): 565 to 2,834 s each on 32 vCPUs (AMD EPYC, Intel Xeon).", "PBEsol permittivity and Born charges by perturbation theory in VASP, 3 runs (48 atoms): 2,458 to 3,225 s each on 32 vCPUs (AMD EPYC, Intel Xeon).", "r²SCAN+rVV10 forces on displaced atoms in VASP, 33 runs (48 atoms): 827 to 2,583 s each on 32 vCPUs (AMD EPYC, Intel Xeon).", "r²SCAN+rVV10 relaxation under constant forces in VASP, 10 runs (48 atoms): 1,554 to 4,662 s each on 32 vCPUs (AMD EPYC, Intel Xeon).", "r²SCAN+rVV10 levels on a fine mesh in VASP (48 atoms): 1,552 s on 32 vCPUs (AMD EPYC).", "PBEsol relaxation under constant forces in VASP, 9 runs (48 atoms): 498 to 1,607 s each on 32 vCPUs (AMD EPYC).", "PBEsol levels on a fine mesh in VASP, 5 runs (48 atoms): 887 to 2,847 s each on 32 vCPUs (AMD EPYC, Intel Xeon).", "LDA relaxation in VASP, 6 runs (48 atoms): 283 to 1,391 s each on 32 vCPUs (AMD EPYC, Intel Xeon).", "LDA forces on displaced atoms in VASP, 9 runs (48 atoms): 487 to 2,838 s each on 32 vCPUs (AMD EPYC).", "LDA permittivity and Born charges by perturbation theory in VASP (48 atoms): 2,987 s on 32 vCPUs (AMD EPYC).", "LDA relaxation under constant forces in VASP, 4 runs (48 atoms): 753 to 1,326 s each on 32 vCPUs (AMD EPYC).", "LDA levels on a fine mesh in VASP (48 atoms): 1,366 s on 32 vCPUs (AMD EPYC).", "HSE06 single point in VASP, 4 runs (48 atoms): 1,192 to 1,927 s each on 32 vCPUs (AMD EPYC, Intel Xeon).", "dielectric-dependent hybrid single point in VASP (48 atoms): 2,152 s on 32 vCPUs (AMD EPYC)."]}